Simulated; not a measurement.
{"formula": "RaGd2PtO5", "space_group": "P4/mbm", "property": "band gap", "method": {"name": "HSE06, without phonons or spin–orbit coupling, but for the values that name the coupling", "program": "dft", "known_error": "We have no test on such crystals, and in our tests on nine compounds of Pd, Pt or Ir without moments, none an oxide, fluoride or chloride, HSE06 missed the measured gap by 0.3 eV on average, either way."}, "notes": ["That is with the moments along c, and is only an estimate, since a magnet's band edges may be other states in the two methods.", "The remaining notes are on the crystal's structure and ground state.", "Nearly all the compounds of Ra from which the hull is built are copies of like elements' compounds, so a missing competing phase is likelier than usual.", "r²SCAN can choose the wrong magnetic order, or give one to a crystal that really has none."], "values": {"band_gap_eV": 4.05, "gap_type": "indirect", "valence_top_at": "Z", "conduction_bottom_at": "M", "least_direct_gap_eV": 4.12, "least_direct_gap_at": "M", "band_gap_with_spin_orbit_eV": 3.92}, "structure": {"cell": {"a": 6.67, "c": 5.941}, "sites": [["Ra", "2a", 0, 0, 0], ["Gd", "4h", 0.1746, 0.6746, 0.5], ["Pt", "2d", 0, 0.5, 0], ["O", "2b", 0, 0, 0.5], ["O", "8k", 0.3621, 0.8621, 0.26]], "relaxed_in": "r²SCAN", "starting_structure": "a guess, made by putting other elements into another crystal's structure, with its cell estimated from like compounds, by learned potentials and a fit to DFT's volumes"}, "ground_state": {"method": "r²SCAN", "program": "dft", "energy_above_hull_meV_per_atom": 0, "band_gap_eV": 2.95, "band_gap_with_spin_orbit_eV": 2.82, "magnetic_order": "antiferromagnetic"}, "notes_on_the_results": {"notes": ["The gap with spin–orbit coupling is HSE06's, less the 0.13 eV that the coupling takes from the gap in r²SCAN on this structure."]}, "run_times": {"this_property": ["HSE06 single point with band energies (18 atoms, 3×3×3 k-mesh, bands at 7 k-points, spin-polarised): 45 s on 32 vCPUs (Intel Xeon)."]}}